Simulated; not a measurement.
{"formula": "MgPtSb", "space_group": "F-43m", "property": "shifts of the vibrations at Γ with pressure", "method": {"name": "harmonic modes at Γ, from force constants by perturbation theory in r²SCAN, in cells with 2% less and more volume, with the shape and atoms relaxed", "program": "The DFT code, with our own scripts for the modes and their slopes", "known_error": "In our only test on a metal, Sb, the slope was nearly twice the measured one, while in 14 insulators without moments, half of 62 measured slopes, all under 10 cm⁻¹ per GPa, were met within 0.4."}, "notes": ["A Grüneisen parameter is −d ln ν/d ln V, and a slope is that times the frequency over the bulk modulus, both at zero pressure and 0 K.", "In our tests, two codes' Grüneisen parameters differed by up to 0.15 for lines above 170 cm⁻¹, and mostly by up to 0.4 for those from 90 to 150, and none under 90 was compared. For a line near 90 cm⁻¹ that pressure softens fast, they were −5.9 and −4.4.", "In our tests on 20 non-magnetic metals in r²SCAN, 1.5 times the k-points along each axis changed the highest line's Grüneisen parameter by 3% or less in 18, and by 10 and 14% in the other two.", "The k-points can move a metal's low modes far: in our tests a denser mesh raised one by half in one metal, and made a large imaginary one real in another.", "The values leave out spin–orbit coupling."], "caution": "Some of these results are doubtful; see the notes after them.", "values": {"highest_mode_slope_cm-1_per_GPa": 4.5, "highest_mode_gruneisen_parameter": 1.96, "least_gruneisen_parameter_of_modes_from_50_cm-1": 1.96, "modes": [{"frequency_cm-1": 134, "symmetry": "T2", "allowed_in": "Raman and infrared", "gruneisen_parameter": 2.6, "slope_cm-1_per_GPa": 3.4, "kinetic_energy_and_motion": "Sb 61%, Pt 39%; stretches Pt–Sb"}, {"frequency_cm-1": 239, "symmetry": "T2", "allowed_in": "Raman and infrared", "gruneisen_parameter": 1.96, "slope_cm-1_per_GPa": 4.5, "kinetic_energy_and_motion": "Mg 93%"}], "bulk_modulus_GPa": 105}, "structure": {"cell": {"a": 6.293}, "sites": [["Mg", "4a", 0, 0, 0], ["Pt", "4c", 0.25, 0.25, 0.25], ["Sb", "4b", 0.5, 0.5, 0.5]], "relaxed_in": "r²SCAN", "starting_structure": "a calculated one from the Materials Project"}, "ground_state": {"method": "r²SCAN", "program": "dft", "energy_above_hull_meV_per_atom": 0, "magnetic_order": "none"}, "notes_on_the_results": {"notes": ["If it's really a metal, free electrons largely hide the infrared lines.", "A separate calculation of its harmonic spectrum, by frozen waves, found no imaginary mode at its own wavevectors."]}, "run_times": {"this_property": ["r²SCAN relaxation in a fixed cell, 3 runs (3 atoms, 15×15×15 k-mesh, 1 step): 11 to 12 s each on 4 vCPUs (AMD EPYC), summing to 34 s.", "r²SCAN DFPT Γ-point phonons with their ground state, 3 runs (3 atoms, 15×15×15 k-mesh): 1.7 to 2.0 min each on 16 vCPUs (AMD EPYC), summing to 5.5 min.", "Together these used 90 vCPU-minutes."]}}